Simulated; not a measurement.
{"material": "amorphous Si₀.₈Zr₀.₂O₂ on 4H-SiC", "family": "amorphous insulators on GaN and silicon carbide", "design": {"channel": "4H-SiC", "host": "Si", "guest": "Zr", "share": 0.2, "nitrogen": 0}, "what": "one periodic stack of amorphous Si₀.₈Zr₀.₂O₂ and 4H-SiC(0001), with two interfaces", "formula": "Zr7C120H24O82Si148", "method": "Quenched from the melt with the learned potential PET-MAD, and partly relaxed in r²SCAN with the channel's inner planes held. The barriers use this stack's line-up, HSE06 edges for the channel, and dielectric-dependent PBE0 edges for the vibrating glass. The channel is two mirrored halves, whose backs are capped with hydrogen and face each other across a gap.", "check_against_measurements": {"summary": "Barriers for holes were compared with 18 photoemission values from three groups, mostly of simple oxides on GaN. A change of insulator within one group's values was 0.63 eV off, against 1.03 eV for predicting no change, but among the metal oxides alone it was hardly better than predicting no change. Barriers for electrons failed the same check (1.6 eV off, no better than no change), and oxynitrides, the interface's own dipole and the other properties are unchecked.", "properties": {"barrier for holes": {"bar": "missed, with an error in a change of 0.63 eV, where 0.5 was allowed and predicting no change gives 1.03", "least_change_taken_as_resolved": "0.65 eV"}}, "failed": {"barrier for electrons": "an error in a change of 1.63 eV, against a bar of 0.50 and 1.60 for predicting no change"}}, "known_limit": "Against 12 measured cases on GaN and SiC, ten of this method's conduction edges were within about 0.8 eV, as often high as low. MgO's was about 3 eV too low, and that of an oxide of Al and Ti 1.5 eV too high. So a change in the barrier for electrons between insulators was no better than predicting none.", "caveats": ["By our own rule, a cell is partly crystallised if its cations' strongest Bragg peak is over half a perfect crystal's. Glassy ones have 0.15 to 0.4 of it, and some lie between.", "The hybrid's gaps of these glasses can miss those of real films by about 2 eV either way. Silica's is 9.9 eV against a measured 8.9 (Afanas'ev and Stesmans, 2000), and MgO's barriers on GaN are 2.3 eV for holes and 0.1 for electrons, against a measured 1.2 and 2.8 (Supardan and colleagues, 2019)."], "against_photoemission": "This very pair wasn't compared. In the check's SiO₂ on 4H-SiC, the insulator's conduction edge over the channel's valence edge is 0.13 eV above one group's measured value, and the barrier for holes is 0.88 eV above one group's measured value. This design may miss by another amount.", "quench_ps": 13.8, "partly_crystallised": false, "strongest_bragg_peak_of_the_cations": 0.248, "barriers_ev": {"electrons": 3.514, "holes": 2.33}, "r2scan_gap_at_one_k_point_ev": 2.522, "largest_force_left_ev_angstrom": 0.048, "structure_from_learned_potential": {"lattice_angstrom": [[9.228, 5.328, 0.0], [-9.228, 5.328, 0.0], [0.0, 0.0, 46.701]], "sites_fractional": [["Si", 0.0062, 0.5049, 0.5848], ["Si", 0.1609, 0.8273, 0.5884], ["Si", 0.9921, 0.9952, 0.5878], ["Si", 0.1705, 0.3441, 0.5849], ["Si", 0.3429, 0.6768, 0.5871], ["Si", 0.3237, 0.1611, 0.5884], ["Si", 0.4978, 0.5023, 0.588], ["Si", 0.6688, 0.8376, 0.5845], ["Si", 0.5036, 0.0037, 0.5865], ["Si", 0.6732, 0.3427, 0.5889], ["Si", 0.8318, 0.6691, 0.5856], ["Si", 0.8432, 0.1722, 0.5873], ["C", 0.1731, 0.6708, 0.5731], ["C", 0.3312, 0.9983, 0.5751], ["C", 0.1623, 0.1683, 0.5744], ["C", 0.338, 0.5076, 0.573], ["C", 0.5036, 0.8391, 0.5717], ["C", 0.4983, 0.3325, 0.576], ["C", 0.6645, 0.6674, 0.5731], ["C", 0.8338, 0.0038, 0.5725], ["C", 0.6725, 0.1738, 0.5756], ["C", 0.8366, 0.504, 0.573], ["C", 0.0005, 0.8345, 0.5734], ["C", 0.0015, 0.3371, 0.572], ["Si", 0.1683, 0.6679, 0.5328], ["Si", 0.3324, 0.9992, 0.5336], ["Si", 0.1656, 0.1665, 0.5334], ["Si", 0.3346, 0.5018, 0.5327], ["Si", 0.5002, 0.8341, 0.5322], ["Si", 0.4995, 0.3329, 0.534], ["Si", 0.6658, 0.6664, 0.5327], ["Si", 0.8336, 0.001, 0.5325], ["Si", 0.6681, 0.1683, 0.5337], ["Si", 0.8336, 0.5004, 0.5327], ["Si", 0.0004, 0.8336, 0.533], ["Si", 0.9997, 0.3334, 0.5322], ["C", 0.1667, 0.5, 0.5195], ["C", 0.3333, 0.8333, 0.5195], ["C", 0.1667, 1.0, 0.5195], ["C", 0.3333, 0.3333, 0.5195], ["C", 0.5, 0.6667, 0.5195], ["C", 0.5, 0.1667, 0.5195], ["C", 0.6667, 0.5, 0.5195], ["C", 0.8333, 0.8333, 0.5195], ["C", 0.6667, 1.0, 0.5195], ["C", 0.8333, 0.3333, 0.5195], ["C", 0.0, 0.6667, 0.5195], ["C", 0.0, 0.1667, 0.5195], ["Si", 0.1667, 0.5, 0.479], ["Si", 0.3333, 0.8333, 0.479], ["Si", 0.1667, 1.0, 0.479], ["Si", 0.3333, 0.3333, 0.479], ["Si", 0.5, 0.6667, 0.479], ["Si", 0.5, 0.1667, 0.479], ["Si", 0.6667, 0.5, 0.479], ["Si", 0.8333, 0.8333, 0.479], ["Si", 0.6667, 1.0, 0.479], ["Si", 0.8333, 0.3333, 0.479], ["Si", 0.0, 0.6667, 0.479], ["Si", 0.0, 0.1667, 0.479], ["C", 0.1667, 0.6667, 0.4655], ["C", 0.3333, 0.0, 0.4655], ["C", 0.1667, 0.1667, 0.4655], ["C", 0.3333, 0.5, 0.4655], ["C", 0.5, 0.8333, 0.4655], ["C", 0.5, 0.3333, 0.4655], ["C", 0.6667, 0.6667, 0.4655], ["C", 0.8333, 0.0, 0.4655], ["C", 0.6667, 0.1667, 0.4655], ["C", 0.8333, 0.5, 0.4655], ["C", 0.0, 0.8333, 0.4655], ["C", 0.0, 0.3333, 0.4655], ["Si", 0.1667, 0.6667, 0.425], ["Si", 0.3333, 0.0, 0.425], ["Si", 0.1667, 0.1667, 0.425], ["Si", 0.3333, 0.5, 0.425], ["Si", 0.5, 0.8333, 0.425], ["Si", 0.5, 0.3333, 0.425], ["Si", 0.6667, 0.6667, 0.425], ["Si", 0.8333, 0.0, 0.425], ["Si", 0.6667, 0.1667, 0.425], ["Si", 0.8333, 0.5, 0.425], ["Si", 0.0, 0.8333, 0.425], ["Si", 0.0, 0.3333, 0.425], ["C", 1.0, 0.5, 0.4117], ["C", 0.1667, 0.8333, 0.4117], ["C", 0.0, 0.0, 0.4117], ["C", 0.1667, 0.3333, 0.4117], ["C", 0.3333, 0.6667, 0.4117], ["C", 0.3333, 0.1667, 0.4117], ["C", 0.5, 0.5, 0.4117], ["C", 0.6667, 0.8333, 0.4117], ["C", 0.5, 1.0, 0.4117], ["C", 0.6667, 0.3333, 0.4117], ["C", 0.8333, 0.6667, 0.4117], ["C", 0.8333, 0.1667, 0.4117], ["Si", 1.0, 0.5, 0.3711], ["Si", 0.1667, 0.8333, 0.3711], ["Si", 0.0, 0.0, 0.3711], ["Si", 0.1667, 0.3333, 0.3711], ["Si", 0.3333, 0.6667, 0.3711], ["Si", 0.3333, 0.1667, 0.3711], ["Si", 0.5, 0.5, 0.3711], ["Si", 0.6667, 0.8333, 0.3711], ["Si", 0.5, 1.0, 0.3711], ["Si", 0.6667, 0.3333, 0.3711], ["Si", 0.8333, 0.6667, 0.3711], ["Si", 0.8333, 0.1667, 0.3711], ["C", 0.1667, 0.6667, 0.3576], ["C", 0.3333, 0.0, 0.3576], ["C", 0.1667, 0.1667, 0.3576], ["C", 0.3333, 0.5, 0.3576], ["C", 0.5, 0.8333, 0.3576], ["C", 0.5, 0.3333, 0.3576], ["C", 0.6667, 0.6667, 0.3576], ["C", 0.8333, 0.0, 0.3576], ["C", 0.6667, 0.1667, 0.3576], ["C", 0.8333, 0.5, 0.3576], ["C", 0.0, 0.8333, 0.3576], ["C", 0.0, 0.3333, 0.3576], ["H", 0.1667, 0.6667, 0.3347], ["H", 0.3333, 0.0, 0.3347], ["H", 0.1667, 0.1667, 0.3347], ["H", 0.3333, 0.5, 0.3347], ["H", 0.5, 0.8333, 0.3347], ["H", 0.5, 0.3333, 0.3347], ["H", 0.6667, 0.6667, 0.3347], ["H", 0.8333, 0.0, 0.3347], ["H", 0.6667, 0.1667, 0.3347], ["H", 0.8333, 0.5, 0.3347], ["H", 0.0, 0.8333, 0.3347], ["H", 0.0, 0.3333, 0.3347], ["Si", 0.0002, 0.5014, 0.0009], ["Si", 0.1629, 0.8332, 0.0014], ["Si", 0.0014, 0.0012, 0.0036], ["Si", 0.1636, 0.3333, 0.0024], ["Si", 0.3405, 0.6734, 0.9974], ["Si", 0.3291, 0.164, 0.0013], ["Si", 0.4891, 0.4906, 0.9975], ["Si", 0.6735, 0.836, 0.9992], ["Si", 0.4948, 0.005, 0.9997], ["Si", 0.6711, 0.3347, 0.9998], ["Si", 0.8309, 0.6628, 0.0006], ["Si", 0.83, 0.1615, 0.0007], ["C", 0.1701, 0.6675, 0.0125], ["C", 0.3296, 0.9997, 0.0146], ["C", 0.1677, 0.1684, 0.0155], ["C", 0.3327, 0.5029, 0.0129], ["C", 0.5048, 0.8394, 0.0116], ["C", 0.5005, 0.3316, 0.0121], ["C", 0.66, 0.6614, 0.0111], ["C", 0.8332, 0.9999, 0.0153], ["C", 0.6662, 0.167, 0.013], ["C", 0.8332, 0.4994, 0.0148], ["C", 0.9953, 0.8303, 0.0145], ["C", 0.9956, 0.3314, 0.0132], ["Si", 0.1679, 0.6667, 0.0535], ["Si", 0.3328, 0.0001, 0.0545], ["Si", 0.1672, 0.167, 0.055], ["Si", 0.334, 0.5015, 0.0536], ["Si", 0.5009, 0.8344, 0.0531], ["Si", 0.5005, 0.3336, 0.0535], ["Si", 0.6646, 0.6652, 0.0531], ["Si", 0.8327, 0.9999, 0.0548], ["Si", 0.6666, 0.1667, 0.0539], ["Si", 0.8331, 0.4998, 0.0545], ["Si", 0.9989, 0.8323, 0.0545], ["Si", 0.9989, 0.3328, 0.0541], ["C", 0.1667, 0.5, 0.0673], ["C", 0.3333, 0.8333, 0.0673], ["C", 0.1667, 1.0, 0.0673], ["C", 0.3333, 0.3333, 0.0673], ["C", 0.5, 0.6667, 0.0673], ["C", 0.5, 0.1667, 0.0673], ["C", 0.6667, 0.5, 0.0673], ["C", 0.8333, 0.8333, 0.0673], ["C", 0.6667, 1.0, 0.0673], ["C", 0.8333, 0.3333, 0.0673], ["C", 0.0, 0.6667, 0.0673], ["C", 0.0, 0.1667, 0.0673], ["Si", 0.1667, 0.5, 0.1078], ["Si", 0.3333, 0.8333, 0.1078], ["Si", 0.1667, 1.0, 0.1078], ["Si", 0.3333, 0.3333, 0.1078], ["Si", 0.5, 0.6667, 0.1078], ["Si", 0.5, 0.1667, 0.1078], ["Si", 0.6667, 0.5, 0.1078], ["Si", 0.8333, 0.8333, 0.1078], ["Si", 0.6667, 1.0, 0.1078], ["Si", 0.8333, 0.3333, 0.1078], ["Si", 0.0, 0.6667, 0.1078], ["Si", 0.0, 0.1667, 0.1078], ["C", 0.1667, 0.6667, 0.1213], ["C", 0.3333, 0.0, 0.1213], ["C", 0.1667, 0.1667, 0.1213], ["C", 0.3333, 0.5, 0.1213], ["C", 0.5, 0.8333, 0.1213], ["C", 0.5, 0.3333, 0.1213], ["C", 0.6667, 0.6667, 0.1213], ["C", 0.8333, 0.0, 0.1213], ["C", 0.6667, 0.1667, 0.1213], ["C", 0.8333, 0.5, 0.1213], ["C", 0.0, 0.8333, 0.1213], ["C", 0.0, 0.3333, 0.1213], ["Si", 0.1667, 0.6667, 0.1618], ["Si", 0.3333, 0.0, 0.1618], ["Si", 0.1667, 0.1667, 0.1618], ["Si", 0.3333, 0.5, 0.1618], ["Si", 0.5, 0.8333, 0.1618], ["Si", 0.5, 0.3333, 0.1618], ["Si", 0.6667, 0.6667, 0.1618], ["Si", 0.8333, 0.0, 0.1618], ["Si", 0.6667, 0.1667, 0.1618], ["Si", 0.8333, 0.5, 0.1618], ["Si", 0.0, 0.8333, 0.1618], ["Si", 0.0, 0.3333, 0.1618], ["C", 1.0, 0.5, 0.1751], ["C", 0.1667, 0.8333, 0.1751], ["C", 0.0, 0.0, 0.1751], ["C", 0.1667, 0.3333, 0.1751], ["C", 0.3333, 0.6667, 0.1751], ["C", 0.3333, 0.1667, 0.1751], ["C", 0.5, 0.5, 0.1751], ["C", 0.6667, 0.8333, 0.1751], ["C", 0.5, 1.0, 0.1751], ["C", 0.6667, 0.3333, 0.1751], ["C", 0.8333, 0.6667, 0.1751], ["C", 0.8333, 0.1667, 0.1751], ["Si", 1.0, 0.5, 0.2157], ["Si", 0.1667, 0.8333, 0.2157], ["Si", 0.0, 0.0, 0.2157], ["Si", 0.1667, 0.3333, 0.2157], ["Si", 0.3333, 0.6667, 0.2157], ["Si", 0.3333, 0.1667, 0.2157], ["Si", 0.5, 0.5, 0.2157], ["Si", 0.6667, 0.8333, 0.2157], ["Si", 0.5, 1.0, 0.2157], ["Si", 0.6667, 0.3333, 0.2157], ["Si", 0.8333, 0.6667, 0.2157], ["Si", 0.8333, 0.1667, 0.2157], ["C", 0.1667, 0.6667, 0.2292], ["C", 0.3333, 0.0, 0.2292], ["C", 0.1667, 0.1667, 0.2292], ["C", 0.3333, 0.5, 0.2292], ["C", 0.5, 0.8333, 0.2292], ["C", 0.5, 0.3333, 0.2292], ["C", 0.6667, 0.6667, 0.2292], ["C", 0.8333, 0.0, 0.2292], ["C", 0.6667, 0.1667, 0.2292], ["C", 0.8333, 0.5, 0.2292], ["C", 0.0, 0.8333, 0.2292], ["C", 0.0, 0.3333, 0.2292], ["H", 0.1667, 0.6667, 0.2521], ["H", 0.3333, 0.0, 0.2521], ["H", 0.1667, 0.1667, 0.2521], ["H", 0.3333, 0.5, 0.2521], ["H", 0.5, 0.8333, 0.2521], ["H", 0.5, 0.3333, 0.2521], ["H", 0.6667, 0.6667, 0.2521], ["H", 0.8333, 0.0, 0.2521], ["H", 0.6667, 0.1667, 0.2521], ["H", 0.8333, 0.5, 0.2521], ["H", 0.0, 0.8333, 0.2521], ["H", 0.0, 0.3333, 0.2521], ["O", 0.3403, 0.2139, 0.869], ["O", 0.8693, 0.0999, 0.6854], ["O", 0.9181, 0.4562, 0.7694], ["Zr", 0.1438, 0.1826, 0.7454], ["Si", 0.6398, 0.6732, 0.8339], ["Zr", 0.2743, 0.9678, 0.9348], ["O", 0.211, 0.304, 0.7112], ["O", 0.49, 0.4402, 0.7214], ["Si", 0.3576, 0.4615, 0.7102], ["O", 0.023, 0.5101, 0.6196], ["O", 0.0363, 0.2653, 0.7663], ["O", 0.3868, 0.9951, 0.8616], ["Si", 0.366, 0.7185, 0.7412], ["Si", 0.2087, 0.2181, 0.8515], ["O", 0.0694, 0.1304, 0.8732], ["O", 0.3693, 0.6916, 0.9629], ["O", 0.1789, 0.1269, 0.8218], ["Si", 0.79, 0.8621, 0.8017], ["O", 0.6702, 0.6868, 0.7985], ["O", 0.3102, 0.1693, 0.9655], ["O", 0.7907, 0.2225, 0.9049], ["O", 0.2233, 0.2499, 0.9205], ["O", 0.3824, 0.2964, 0.6633], ["O", 0.7191, 0.8558, 0.9647], ["Si", 0.2343, 0.1565, 0.6534], ["O", 0.0073, 0.362, 0.6669], ["O", 0.9838, 0.5017, 0.9661], ["Si", 0.8603, 0.0048, 0.9524], ["Si", 0.9235, 0.3138, 0.7561], ["Si", 0.8804, 0.2565, 0.6899], ["O", 0.6951, 0.3744, 0.6238], ["O", 0.9523, 0.9623, 0.6211], ["O", 0.9154, 0.5799, 0.66], ["O", 0.3749, 0.9549, 0.6721], ["O", 0.165, 0.3239, 0.9677], ["O", 0.8181, 0.1304, 0.9647], ["Si", 0.2905, 0.306, 0.9517], ["Si", 0.5207, 0.854, 0.6355], ["Si", 0.0392, 0.2857, 0.6405], ["O", 0.757, 0.2085, 0.7703], ["O", 0.4064, 0.6371, 0.9085], ["O", 0.9987, 0.0134, 0.9689], ["Si", 0.7131, 0.4217, 0.8422], ["O", 0.0462, 0.9901, 0.7274], ["Si", 0.0826, 0.1006, 0.9061], ["O", 0.9211, 0.0471, 0.9205], ["O", 0.479, 0.1768, 0.7187], ["O", 0.1165, 0.8075, 0.7033], ["O", 0.8295, 0.638, 0.9659], ["O", 0.5704, 0.9112, 0.9264], ["O", 0.4945, 0.9952, 0.7755], ["O", 0.5996, 0.8945, 0.6663], ["O", 0.3765, 0.7091, 0.6222], ["Zr", 0.8298, 0.951, 0.6566], ["O", 0.6463, 0.5195, 0.665], ["O", 0.2227, 0.9533, 0.7858], ["O", 0.3403, 0.2406, 0.7584], ["Si", 0.6216, 0.965, 0.762], ["O", 0.1266, 0.9781, 0.912], ["O", 0.1812, 0.0336, 0.6769], ["O", 0.1259, 0.8662, 0.8375], ["O", 0.66, 0.8442, 0.62], ["O", 0.0922, 0.1778, 0.6529], ["Zr", 0.9273, 0.4201, 0.8899], ["O", 0.5244, 0.7883, 0.7549], ["Si", 0.3279, 0.8819, 0.7845], ["O", 0.6065, 0.2793, 0.8621], ["Zr", 0.6352, 0.1166, 0.9306], ["Si", 0.2561, 0.8116, 0.6882], ["O", 0.8839, 0.1826, 0.6225], ["O", 0.4703, 0.1322, 0.9095], ["O", 0.2825, 0.1263, 0.6223], ["O", 0.4916, 0.6467, 0.8474], ["Si", 0.0684, 0.6409, 0.6429], ["Zr", 0.5521, 0.0631, 0.6981], ["O", 0.6749, 0.5495, 0.8461], ["O", 0.4094, 0.5367, 0.6782], ["O", 0.4837, 0.504, 0.6229], ["O", 0.1141, 0.446, 0.8929], ["Si", 0.8454, 0.5065, 0.9517], ["O", 0.1734, 0.3786, 0.6191], ["O", 0.9614, 0.9125, 0.7959], ["O", 0.7667, 0.849, 0.837], ["O", 0.8575, 0.5149, 0.9184], ["O", 0.1597, 0.8486, 0.9675], ["O", 0.1299, 0.7886, 0.6229], ["O", 0.4806, 0.0335, 0.9657], ["O", 0.9301, 0.323, 0.7215], ["Si", 0.4131, 0.7575, 0.9294], ["O", 0.3649, 0.8086, 0.7128], ["O", 0.2977, 0.8099, 0.9215], ["O", 0.4451, 0.4471, 0.9627], ["O", 0.1895, 0.6725, 0.6668], ["O", 0.8098, 0.6564, 0.6201], ["Si", 0.0547, 0.9175, 0.6978], ["O", 0.7013, 0.3477, 0.9639], ["Zr", 0.3046, 0.5674, 0.8701], ["Si", 0.7436, 0.3555, 0.7777], ["Si", 0.765, 0.5253, 0.643], ["O", 0.3364, 0.8308, 0.8165], ["O", 0.8738, 0.4693, 0.8531], ["Si", 0.4794, 0.4669, 0.6569], ["O", 0.3149, 0.5566, 0.7309], ["O", 0.6568, 0.0284, 0.7295], ["O", 0.6347, 0.3742, 0.7571], ["O", 0.7244, 0.2348, 0.6815], ["O", 0.5162, 0.9919, 0.6212], ["O", 0.6972, 0.367, 0.8096], ["O", 0.2428, 0.3795, 0.8481], ["Si", 0.1179, 0.9611, 0.8107], ["Si", 0.2651, 0.8456, 0.8458], ["O", 0.2613, 0.7397, 0.7637], ["Si", 0.4514, 0.1568, 0.874], ["Si", 0.4866, 0.3046, 0.7386], ["O", 0.2274, 0.7037, 0.8637], ["O", 0.9002, 0.8505, 0.681], ["O", 0.7469, 0.964, 0.7829]]}, "structure_after_r2scan": {"lattice_angstrom": [[9.228, 5.328, 0.0], [-9.228, 5.328, 0.0], [0.0, 0.0, 46.701]], "sites_fractional": [["Si", 0.0046, 0.5012, 0.5846], ["Si", 0.1598, 0.8238, 0.5884], ["Si", 0.9916, 0.9924, 0.5873], ["Si", 0.1692, 0.3407, 0.585], ["Si", 0.3414, 0.6741, 0.5869], ["Si", 0.3231, 0.158, 0.5881], ["Si", 0.4965, 0.4993, 0.5881], ["Si", 0.6675, 0.835, 0.5843], ["Si", 0.5036, 0.0016, 0.5864], ["Si", 0.672, 0.3398, 0.5885], ["Si", 0.8304, 0.6663, 0.5856], ["Si", 0.8423, 0.169, 0.5871], ["C", 0.1716, 0.6677, 0.5729], ["C", 0.3308, 0.9955, 0.5751], ["C", 0.1621, 0.1662, 0.5742], ["C", 0.3369, 0.5048, 0.5731], ["C", 0.5027, 0.8369, 0.5716], ["C", 0.4973, 0.3301, 0.5759], ["C", 0.6635, 0.6651, 0.5731], ["C", 0.8328, 0.001, 0.5723], ["C", 0.6719, 0.1716, 0.5754], ["C", 0.8357, 0.5018, 0.5728], ["C", 0.9999, 0.8316, 0.5734], ["C", 0.0007, 0.3342, 0.5719], ["Si", 0.1682, 0.6674, 0.5328], ["Si", 0.3323, 0.9984, 0.5337], ["Si", 0.1654, 0.1662, 0.5334], ["Si", 0.3344, 0.5014, 0.5329], ["Si", 0.5, 0.8337, 0.5322], ["Si", 0.4993, 0.3325, 0.534], ["Si", 0.6655, 0.6659, 0.5328], ["Si", 0.8334, 0.0006, 0.5325], ["Si", 0.6681, 0.168, 0.5337], ["Si", 0.8336, 0.5001, 0.5328], ["Si", 0.0003, 0.833, 0.5331], ["Si", 0.9996, 0.333, 0.5322], ["C", 0.1667, 0.5, 0.5195], ["C", 0.3333, 0.8333, 0.5195], ["C", 0.1667, 1.0, 0.5195], ["C", 0.3333, 0.3333, 0.5195], ["C", 0.5, 0.6667, 0.5195], ["C", 0.5, 0.1667, 0.5195], ["C", 0.6667, 0.5, 0.5195], ["C", 0.8333, 0.8333, 0.5195], ["C", 0.6667, 1.0, 0.5195], ["C", 0.8333, 0.3333, 0.5195], ["C", 0.0, 0.6667, 0.5195], ["C", 0.0, 0.1667, 0.5195], ["Si", 0.1667, 0.5, 0.479], ["Si", 0.3333, 0.8333, 0.479], ["Si", 0.1667, 1.0, 0.479], ["Si", 0.3333, 0.3333, 0.479], ["Si", 0.5, 0.6667, 0.479], ["Si", 0.5, 0.1667, 0.479], ["Si", 0.6667, 0.5, 0.479], ["Si", 0.8333, 0.8333, 0.479], ["Si", 0.6667, 1.0, 0.479], ["Si", 0.8333, 0.3333, 0.479], ["Si", 0.0, 0.6667, 0.479], ["Si", 0.0, 0.1667, 0.479], ["C", 0.1667, 0.6667, 0.4655], ["C", 0.3333, 0.0, 0.4655], ["C", 0.1667, 0.1667, 0.4655], ["C", 0.3333, 0.5, 0.4655], ["C", 0.5, 0.8333, 0.4655], ["C", 0.5, 0.3333, 0.4655], ["C", 0.6667, 0.6667, 0.4655], ["C", 0.8333, 0.0, 0.4655], ["C", 0.6667, 0.1667, 0.4655], ["C", 0.8333, 0.5, 0.4655], ["C", 0.0, 0.8333, 0.4655], ["C", 0.0, 0.3333, 0.4655], ["Si", 0.1667, 0.6667, 0.425], ["Si", 0.3333, 0.0, 0.425], ["Si", 0.1667, 0.1667, 0.425], ["Si", 0.3333, 0.5, 0.425], ["Si", 0.5, 0.8333, 0.425], ["Si", 0.5, 0.3333, 0.425], ["Si", 0.6667, 0.6667, 0.425], ["Si", 0.8333, 0.0, 0.425], ["Si", 0.6667, 0.1667, 0.425], ["Si", 0.8333, 0.5, 0.425], ["Si", 0.0, 0.8333, 0.425], ["Si", 0.0, 0.3333, 0.425], ["C", 1.0, 0.5, 0.4117], ["C", 0.1667, 0.8333, 0.4117], ["C", 0.0, 0.0, 0.4117], ["C", 0.1667, 0.3333, 0.4117], ["C", 0.3333, 0.6667, 0.4117], ["C", 0.3333, 0.1667, 0.4117], ["C", 0.5, 0.5, 0.4117], ["C", 0.6667, 0.8333, 0.4117], ["C", 0.5, 1.0, 0.4117], ["C", 0.6667, 0.3333, 0.4117], ["C", 0.8333, 0.6667, 0.4117], ["C", 0.8333, 0.1667, 0.4117], ["Si", 1.0, 0.5, 0.3711], ["Si", 0.1667, 0.8333, 0.3711], ["Si", 0.0, 0.0, 0.3711], ["Si", 0.1667, 0.3333, 0.3711], ["Si", 0.3333, 0.6667, 0.3711], ["Si", 0.3333, 0.1667, 0.3711], ["Si", 0.5, 0.5, 0.3711], ["Si", 0.6667, 0.8333, 0.3711], ["Si", 0.5, 1.0, 0.3711], ["Si", 0.6667, 0.3333, 0.3711], ["Si", 0.8333, 0.6667, 0.3711], ["Si", 0.8333, 0.1667, 0.3711], ["C", 0.1667, 0.6667, 0.3576], ["C", 0.3333, 0.0, 0.3576], ["C", 0.1667, 0.1667, 0.3576], ["C", 0.3333, 0.5, 0.3576], ["C", 0.5, 0.8333, 0.3576], ["C", 0.5, 0.3333, 0.3576], ["C", 0.6667, 0.6667, 0.3576], ["C", 0.8333, 0.0, 0.3576], ["C", 0.6667, 0.1667, 0.3576], ["C", 0.8333, 0.5, 0.3576], ["C", 0.0, 0.8333, 0.3576], ["C", 0.0, 0.3333, 0.3576], ["H", 0.1667, 0.6667, 0.3347], ["H", 0.3333, 0.0, 0.3347], ["H", 0.1667, 0.1667, 0.3347], ["H", 0.3333, 0.5, 0.3347], ["H", 0.5, 0.8333, 0.3347], ["H", 0.5, 0.3333, 0.3347], ["H", 0.6667, 0.6667, 0.3347], ["H", 0.8333, 0.0, 0.3347], ["H", 0.6667, 0.1667, 0.3347], ["H", 0.8333, 0.5, 0.3347], ["H", 0.0, 0.8333, 0.3347], ["H", 0.0, 0.3333, 0.3347], ["Si", 0.0004, 0.5007, 0.0007], ["Si", 0.1629, 0.832, 0.0012], ["Si", 0.0015, 0.0003, 0.0033], ["Si", 0.1641, 0.3325, 0.0019], ["Si", 0.3404, 0.672, 0.9973], ["Si", 0.3294, 0.1634, 0.0011], ["Si", 0.4895, 0.4899, 0.9973], ["Si", 0.6732, 0.8348, 0.999], ["Si", 0.4948, 0.0035, 0.9995], ["Si", 0.6711, 0.3339, 0.9995], ["Si", 0.8311, 0.6621, 0.0002], ["Si", 0.8302, 0.1606, 0.0006], ["C", 0.1702, 0.6665, 0.0125], ["C", 0.3297, 0.9988, 0.0144], ["C", 0.1676, 0.1676, 0.0153], ["C", 0.3328, 0.502, 0.0128], ["C", 0.5046, 0.8381, 0.0116], ["C", 0.5009, 0.331, 0.0121], ["C", 0.6606, 0.6606, 0.011], ["C", 0.8333, 0.999, 0.0151], ["C", 0.6663, 0.1662, 0.0128], ["C", 0.8332, 0.4987, 0.0146], ["C", 0.9955, 0.8297, 0.0143], ["C", 0.9963, 0.3308, 0.013], ["Si", 0.1679, 0.6665, 0.0534], ["Si", 0.3328, 1.0, 0.0543], ["Si", 0.1672, 0.1668, 0.0548], ["Si", 0.3339, 0.5012, 0.0534], ["Si", 0.501, 0.8343, 0.053], ["Si", 0.5006, 0.3333, 0.0534], ["Si", 0.6646, 0.6649, 0.053], ["Si", 0.8327, 0.9997, 0.0547], ["Si", 0.6667, 0.1666, 0.0537], ["Si", 0.8331, 0.4996, 0.0543], ["Si", 0.9988, 0.8321, 0.0543], ["Si", 0.9989, 0.3326, 0.0539], ["C", 0.1667, 0.5, 0.0673], ["C", 0.3333, 0.8333, 0.0673], ["C", 0.1667, 1.0, 0.0673], ["C", 0.3333, 0.3333, 0.0673], ["C", 0.5, 0.6667, 0.0673], ["C", 0.5, 0.1667, 0.0673], ["C", 0.6667, 0.5, 0.0673], ["C", 0.8333, 0.8333, 0.0673], ["C", 0.6667, 1.0, 0.0673], ["C", 0.8333, 0.3333, 0.0673], ["C", 0.0, 0.6667, 0.0673], ["C", 0.0, 0.1667, 0.0673], ["Si", 0.1667, 0.5, 0.1078], ["Si", 0.3333, 0.8333, 0.1078], ["Si", 0.1667, 1.0, 0.1078], ["Si", 0.3333, 0.3333, 0.1078], ["Si", 0.5, 0.6667, 0.1078], ["Si", 0.5, 0.1667, 0.1078], ["Si", 0.6667, 0.5, 0.1078], ["Si", 0.8333, 0.8333, 0.1078], ["Si", 0.6667, 1.0, 0.1078], ["Si", 0.8333, 0.3333, 0.1078], ["Si", 0.0, 0.6667, 0.1078], ["Si", 0.0, 0.1667, 0.1078], ["C", 0.1667, 0.6667, 0.1213], ["C", 0.3333, 0.0, 0.1213], ["C", 0.1667, 0.1667, 0.1213], ["C", 0.3333, 0.5, 0.1213], ["C", 0.5, 0.8333, 0.1213], ["C", 0.5, 0.3333, 0.1213], ["C", 0.6667, 0.6667, 0.1213], ["C", 0.8333, 0.0, 0.1213], ["C", 0.6667, 0.1667, 0.1213], ["C", 0.8333, 0.5, 0.1213], ["C", 0.0, 0.8333, 0.1213], ["C", 0.0, 0.3333, 0.1213], ["Si", 0.1667, 0.6667, 0.1618], ["Si", 0.3333, 0.0, 0.1618], ["Si", 0.1667, 0.1667, 0.1618], ["Si", 0.3333, 0.5, 0.1618], ["Si", 0.5, 0.8333, 0.1618], ["Si", 0.5, 0.3333, 0.1618], ["Si", 0.6667, 0.6667, 0.1618], ["Si", 0.8333, 0.0, 0.1618], ["Si", 0.6667, 0.1667, 0.1618], ["Si", 0.8333, 0.5, 0.1618], ["Si", 0.0, 0.8333, 0.1618], ["Si", 0.0, 0.3333, 0.1618], ["C", 1.0, 0.5, 0.1751], ["C", 0.1667, 0.8333, 0.1751], ["C", 0.0, 0.0, 0.1751], ["C", 0.1667, 0.3333, 0.1751], ["C", 0.3333, 0.6667, 0.1751], ["C", 0.3333, 0.1667, 0.1751], ["C", 0.5, 0.5, 0.1751], ["C", 0.6667, 0.8333, 0.1751], ["C", 0.5, 1.0, 0.1751], ["C", 0.6667, 0.3333, 0.1751], ["C", 0.8333, 0.6667, 0.1751], ["C", 0.8333, 0.1667, 0.1751], ["Si", 1.0, 0.5, 0.2157], ["Si", 0.1667, 0.8333, 0.2157], ["Si", 0.0, 0.0, 0.2157], ["Si", 0.1667, 0.3333, 0.2157], ["Si", 0.3333, 0.6667, 0.2157], ["Si", 0.3333, 0.1667, 0.2157], ["Si", 0.5, 0.5, 0.2157], ["Si", 0.6667, 0.8333, 0.2157], ["Si", 0.5, 1.0, 0.2157], ["Si", 0.6667, 0.3333, 0.2157], ["Si", 0.8333, 0.6667, 0.2157], ["Si", 0.8333, 0.1667, 0.2157], ["C", 0.1667, 0.6667, 0.2292], ["C", 0.3333, 0.0, 0.2292], ["C", 0.1667, 0.1667, 0.2292], ["C", 0.3333, 0.5, 0.2292], ["C", 0.5, 0.8333, 0.2292], ["C", 0.5, 0.3333, 0.2292], ["C", 0.6667, 0.6667, 0.2292], ["C", 0.8333, 0.0, 0.2292], ["C", 0.6667, 0.1667, 0.2292], ["C", 0.8333, 0.5, 0.2292], ["C", 0.0, 0.8333, 0.2292], ["C", 0.0, 0.3333, 0.2292], ["H", 0.1667, 0.6667, 0.2521], ["H", 0.3333, 0.0, 0.2521], ["H", 0.1667, 0.1667, 0.2521], ["H", 0.3333, 0.5, 0.2521], ["H", 0.5, 0.8333, 0.2521], ["H", 0.5, 0.3333, 0.2521], ["H", 0.6667, 0.6667, 0.2521], ["H", 0.8333, 0.0, 0.2521], ["H", 0.6667, 0.1667, 0.2521], ["H", 0.8333, 0.5, 0.2521], ["H", 0.0, 0.8333, 0.2521], ["H", 0.0, 0.3333, 0.2521], ["O", 0.3375, 0.1981, 0.8684], ["O", 0.8673, 0.0871, 0.6847], ["O", 0.9107, 0.4329, 0.7696], ["Zr", 0.1408, 0.1649, 0.7452], ["Si", 0.6386, 0.6542, 0.8338], ["Zr", 0.2744, 0.9624, 0.935], ["O", 0.209, 0.289, 0.7113], ["O", 0.4883, 0.4178, 0.7208], ["Si", 0.3579, 0.4451, 0.7109], ["O", 0.0205, 0.5022, 0.6193], ["O", 0.035, 0.2479, 0.7669], ["O", 0.38, 0.9755, 0.8626], ["Si", 0.3678, 0.7031, 0.7419], ["Si", 0.2064, 0.2033, 0.8509], ["O", 0.0686, 0.1207, 0.873], ["O", 0.37, 0.6896, 0.9628], ["O", 0.1734, 0.1081, 0.8217], ["Si", 0.7886, 0.8434, 0.8017], ["O", 0.6665, 0.6691, 0.7983], ["O", 0.3108, 0.1674, 0.9651], ["O", 0.791, 0.2235, 0.9053], ["O", 0.2252, 0.248, 0.9201], ["O", 0.3821, 0.2875, 0.6626], ["O", 0.7186, 0.8545, 0.9645], ["Si", 0.2334, 0.1473, 0.6531], ["O", 0.0037, 0.3506, 0.6672], ["O", 0.984, 0.5005, 0.9659], ["Si", 0.8598, 0.0026, 0.9523], ["Si", 0.9211, 0.2939, 0.7565], ["Si", 0.8781, 0.2429, 0.69], ["O", 0.6936, 0.3699, 0.6235], ["O", 0.9517, 0.9571, 0.6207], ["O", 0.9132, 0.5726, 0.6595], ["O", 0.3743, 0.9315, 0.6712], ["O", 0.1667, 0.3226, 0.9672], ["O", 0.8177, 0.1286, 0.9644], ["Si", 0.2925, 0.3048, 0.9513], ["Si", 0.5178, 0.8511, 0.6357], ["Si", 0.0374, 0.2763, 0.6407], ["O", 0.7538, 0.1842, 0.7705], ["O", 0.4037, 0.6295, 0.9085], ["O", 0.9982, 0.0125, 0.9686], ["Si", 0.7083, 0.3991, 0.8418], ["O", 0.045, 0.9754, 0.7263], ["Si", 0.0831, 0.0975, 0.9063], ["O", 0.9209, 0.0451, 0.9203], ["O", 0.4714, 0.1516, 0.7177], ["O", 0.117, 0.7938, 0.7025], ["O", 0.8293, 0.6364, 0.9655], ["O", 0.5684, 0.9069, 0.9256], ["O", 0.4944, 0.9812, 0.7763], ["O", 0.5986, 0.887, 0.6663], ["O", 0.375, 0.7072, 0.6219], ["Zr", 0.8286, 0.9385, 0.6558], ["O", 0.6445, 0.5133, 0.6649], ["O", 0.2225, 0.9368, 0.7864], ["O", 0.3361, 0.2181, 0.7577], ["Si", 0.6247, 0.9557, 0.7626], ["O", 0.1262, 0.9747, 0.9126], ["O", 0.1834, 0.0214, 0.6759], ["O", 0.1214, 0.847, 0.8376], ["O", 0.6576, 0.841, 0.6199], ["O", 0.0923, 0.1694, 0.6529], ["Zr", 0.9334, 0.4177, 0.8899], ["O", 0.5266, 0.7782, 0.7553], ["Si", 0.3283, 0.8662, 0.7853], ["O", 0.6012, 0.2575, 0.8614], ["Zr", 0.6357, 0.1128, 0.9308], ["Si", 0.2545, 0.7914, 0.688], ["O", 0.8839, 0.1765, 0.6222], ["O", 0.4681, 0.1231, 0.9095], ["O", 0.2801, 0.1183, 0.6218], ["O", 0.4918, 0.63, 0.8477], ["Si", 0.0658, 0.6319, 0.6426], ["Zr", 0.5526, 0.0428, 0.6975], ["O", 0.6719, 0.5284, 0.8453], ["O", 0.4075, 0.5247, 0.6792], ["O", 0.4811, 0.4989, 0.6231], ["O", 0.1135, 0.4253, 0.8923], ["Si", 0.8462, 0.5054, 0.9514], ["O", 0.1709, 0.3712, 0.6193], ["O", 0.9591, 0.8912, 0.7956], ["O", 0.767, 0.8293, 0.837], ["O", 0.8639, 0.5159, 0.918], ["O", 0.1588, 0.8442, 0.9673], ["O", 0.1275, 0.7806, 0.6229], ["O", 0.4802, 0.0304, 0.9654], ["O", 0.9282, 0.3049, 0.722], ["Si", 0.4114, 0.7521, 0.9291], ["O", 0.3609, 0.7857, 0.7127], ["O", 0.2947, 0.8031, 0.9211], ["O", 0.4464, 0.4458, 0.9625], ["O", 0.1843, 0.654, 0.6663], ["O", 0.8062, 0.6514, 0.6201], ["Si", 0.0563, 0.9043, 0.6967], ["O", 0.7016, 0.3473, 0.9635], ["Zr", 0.3036, 0.5507, 0.87], ["Si", 0.7367, 0.3302, 0.7776], ["Si", 0.763, 0.5198, 0.6428], ["O", 0.3352, 0.8145, 0.8173], ["O", 0.8702, 0.4486, 0.8524], ["Si", 0.4772, 0.4586, 0.6569], ["O", 0.321, 0.5403, 0.7328], ["O", 0.657, 0.0134, 0.7295], ["O", 0.6292, 0.3462, 0.7563], ["O", 0.7218, 0.2212, 0.6819], ["O", 0.5193, 0.9909, 0.6211], ["O", 0.6887, 0.341, 0.8094], ["O", 0.2439, 0.3657, 0.8467], ["Si", 0.1152, 0.9425, 0.8108], ["Si", 0.2602, 0.827, 0.8463], ["O", 0.2628, 0.7248, 0.7643], ["Si", 0.4465, 0.1393, 0.8741], ["Si", 0.4814, 0.2796, 0.7378], ["O", 0.2189, 0.6823, 0.8638], ["O", 0.9035, 0.8389, 0.6793], ["O", 0.7477, 0.948, 0.7835]]}, "definitions": "The barrier for holes is the channel's valence edge less the insulator's, and that for electrons is the insulator's conduction edge less the channel's. By our own rule, the glass's valence edge passes over one filled level for every 20 anions, which in oxides usually puts it 0.2 to 0.7 eV under the highest, and with nitrogen can put it further. Its conduction edge passes over up to as many empty levels that are spread over fewer than ten atoms.", "run_times": ["r²SCAN and HSE06 on the channel's crystal (8 atoms): 8 s on 16 vCPUs (Intel Xeon).", "melt, quench and vibrations of the glass with PET-MAD, 6 runs (105 atoms): 2,096 to 2,919 s each on 4 vCPUs (AMD EPYC).", "r²SCAN relaxation of the glass in the DFT code, 6 runs (105 atoms): 147 to 298 s each on 16 vCPUs (AMD EPYC, Intel Xeon).", "levels of the glass in the DFT code, once with HSE06 and twice with dielectric-dependent PBE0, 6 runs (105 atoms): 172 to 448 s each on 16 vCPUs (AMD EPYC, Intel Xeon).", "melt and quench of the insulator on the channel with PET-MAD, 10 runs (285 atoms): 717 to 1,153 s each on 16 vCPUs (AMD EPYC, Intel Xeon).", "r²SCAN relaxation of the stack in the DFT code, 10 runs (381 atoms): 196 to 439 s each on 16 vCPUs (Intel Xeon)."]}